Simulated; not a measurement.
{"series": "Core levels of the products of the adsorption of C4F6 on bare oxides", "what_changes": "the oxide", "about": "These values are gathered from the members' own records, and the series may have further members that aren't given here. A pair of members is compared in the methods that have both. The methods disagree on it if two put it in opposite orders, each by more than any stated margin, and it's otherwise too close to tell if one is within that margin. Signs are counted likewise. A percentage is null where the mean size is within the margin. Agreement between methods doesn't show that they're right.", "quantities": [{"quantity": "F 1s binding energy from the clean face's vacuum level, in eV", "methods_and_checks": ["Plane-wave PAW DFT in VASP 6.6.1, as the difference of total energies with and without a core hole, corrected on a surface for the hole's periodic images. Each functional takes the same structure, which r²SCAN+rVV10 in our DFT code relaxed, mostly from a learned potential's proposal. Each element's binding energies are tied to one measured line, so the functionals' agreement on their size shows little, and it's their changes between members that test them. The runs have a frozen core, and on our test molecules r²SCAN's 2p shifts of Al, Si, P and S were on average 6 to 7% larger than all-electron PySCF's, by up to 0.6 eV, and some metals' were off by as large a share or more. A small shift whose initial- and final-state parts nearly cancel can be off by a larger one. A member with unlike atoms of an element gives the sort that its note names. Unless the quantity names an element, that atom can be of another element from one member to the next, as the one that binds comes first. Outside metals each face has its own zero, its vacuum level, so a change of binding energy between faces includes that of their potentials, and spectra wouldn't show it as it stands. Members can differ in their site and coverage, and their own records have the known errors."], "members": [{"member": "bare MgO(100)", "note": "1s of F, bonded to 5 Mg of the surface; its sort is unchecked against measurements", "r²SCAN": 690.34, "HSE06": 690.1, "PBEsol": 690.25}, {"member": "bare anatase TiO₂(101)", "note": "1s of F in C4F6, bonded to C, and to Ti of the surface; the mean of 1 at 693.43 and 1 at 694.35 in r²SCAN; its sort is unchecked against measurements", "r²SCAN": 693.89, "HSE06": 693.96, "PBEsol": 693.76}, {"member": "bare β-Ga₂O₃(010)", "note": "1s of F, bonded to Ga of the surface; its sort is unchecked against measurements", "r²SCAN": 689.88, "HSE06": 689.8, "PBEsol": 689.88}, {"member": "bare monoclinic ZrO₂(-111)", "note": "1s of F, bonded to 2 Zr of the surface; its sort is unchecked against measurements", "r²SCAN": 689.03, "HSE06": 688.95, "PBEsol": 689.06}, {"member": "bare hexagonal La₂O₃(0001)", "note": "1s of F, bonded to 3 La of the surface; the mean of 2 at 688.14 and 1 at 688.91 in r²SCAN; its own record has a doubt; its sort is unchecked against measurements. At least one line's energy was slow to settle, as La₂O₃'s is without a hole too.", "r²SCAN": 688.4, "HSE06": 688.33, "PBEsol": 688.41}, {"member": "bare monoclinic HfO₂(-111)", "note": "1s of F, bonded to Hf of the surface; its sort is unchecked against measurements", "r²SCAN": 688.75, "HSE06": 688.66, "PBEsol": 688.81}], "agreement": {"margin": 0.1, "all methods": {"on_each_member's_sign": {"agree": 6, "disagree": 0}, "on_each_pair's_order": {"agree": 15, "disagree": 0}}, "HSE06 against r²SCAN": {"on_each_member's_sign": {"agree": 6, "disagree": 0}, "on_each_pair's_order": {"agree": 15, "disagree": 0}, "mean_difference": -0.0817, "mean_absolute_difference_as_percent_of_the_mean_size": 0.0, "mean_absolute_difference_in_changes_between_members_as_percent_of_their_mean_size": 4.9}, "PBEsol against r²SCAN": {"on_each_member's_sign": {"agree": 6, "disagree": 0}, "on_each_pair's_order": {"agree": 15, "disagree": 0}, "mean_difference": -0.02, "mean_absolute_difference_as_percent_of_the_mean_size": 0.0, "mean_absolute_difference_in_changes_between_members_as_percent_of_their_mean_size": 4.0}}}, {"quantity": "shift from free C4F6's F bonded to C, in eV", "methods_and_checks": ["Plane-wave PAW DFT in VASP 6.6.1, as the difference of total energies with and without a core hole, corrected on a surface for the hole's periodic images. Each functional takes the same structure, which r²SCAN+rVV10 in our DFT code relaxed, mostly from a learned potential's proposal. Each element's binding energies are tied to one measured line, so the functionals' agreement on their size shows little, and it's their changes between members that test them. The runs have a frozen core, and on our test molecules r²SCAN's 2p shifts of Al, Si, P and S were on average 6 to 7% larger than all-electron PySCF's, by up to 0.6 eV, and some metals' were off by as large a share or more. A small shift whose initial- and final-state parts nearly cancel can be off by a larger one. A member with unlike atoms of an element gives the sort that its note names. Unless the quantity names an element, that atom can be of another element from one member to the next, as the one that binds comes first. Outside metals each face has its own zero, its vacuum level, so a change of binding energy between faces includes that of their potentials, and spectra wouldn't show it as it stands. Members can differ in their site and coverage, and their own records have the known errors."], "members": [{"member": "bare MgO(100)", "note": "1s of F, bonded to 5 Mg of the surface; counted from free C4F6's F bonded to C (the mean of 4 such atoms, at 694.78 eV in r²SCAN); its sort is unchecked against measurements", "r²SCAN": -4.43, "HSE06": -4.73, "PBEsol": -4.51}, {"member": "bare anatase TiO₂(101)", "note": "1s of F in C4F6, bonded to C, and to Ti of the surface; the mean of 1 at -1.35 and 1 at 0.64 in r²SCAN; counted from free C4F6's F bonded to C (the mean of 4 such atoms, at 694.78 eV in r²SCAN) and free C4F6's F bonded to C (the mean of 2 such atoms, at 693.71 eV in r²SCAN); its sort is unchecked against measurements", "r²SCAN": -0.36, "HSE06": -0.33, "PBEsol": -0.47}, {"member": "bare β-Ga₂O₃(010)", "note": "1s of F, bonded to Ga of the surface; counted from free C4F6's F bonded to C (the mean of 4 such atoms, at 694.78 eV in r²SCAN); its sort is unchecked against measurements", "r²SCAN": -4.9, "HSE06": -5.03, "PBEsol": -4.88}, {"member": "bare monoclinic ZrO₂(-111)", "note": "1s of F, bonded to 2 Zr of the surface; counted from free C4F6's F bonded to C (the mean of 4 such atoms, at 694.78 eV in r²SCAN); its sort is unchecked against measurements", "r²SCAN": -5.74, "HSE06": -5.88, "PBEsol": -5.7}, {"member": "bare hexagonal La₂O₃(0001)", "note": "1s of F, bonded to 3 La of the surface; the mean of 2 at -6.64 and 1 at -5.87 in r²SCAN; counted from free C4F6's F bonded to C (the mean of 4 such atoms, at 694.78 eV in r²SCAN); its own record has a doubt; its sort is unchecked against measurements. At least one line's energy was slow to settle, as La₂O₃'s is without a hole too.", "r²SCAN": -6.38, "HSE06": -6.5, "PBEsol": -6.35}, {"member": "bare monoclinic HfO₂(-111)", "note": "1s of F, bonded to Hf of the surface; counted from free C4F6's F bonded to C (the mean of 4 such atoms, at 694.78 eV in r²SCAN); its sort is unchecked against measurements", "r²SCAN": -6.03, "HSE06": -6.17, "PBEsol": -5.95}], "agreement": {"margin": 0.1, "all methods": {"on_each_member's_sign": {"agree": 6, "disagree": 0}, "on_each_pair's_order": {"agree": 15, "disagree": 0}}, "HSE06 against r²SCAN": {"on_each_member's_sign": {"agree": 6, "disagree": 0}, "on_each_pair's_order": {"agree": 15, "disagree": 0}, "mean_difference": -0.133, "mean_absolute_difference_as_percent_of_the_mean_size": 3.1, "mean_absolute_difference_in_changes_between_members_as_percent_of_their_mean_size": 4.8}, "PBEsol against r²SCAN": {"on_each_member's_sign": {"agree": 6, "disagree": 0}, "on_each_pair's_order": {"agree": 15, "disagree": 0}, "mean_difference": -0.00333, "mean_absolute_difference_as_percent_of_the_mean_size": 1.3, "mean_absolute_difference_in_changes_between_members_as_percent_of_their_mean_size": 3.7}}}, {"quantity": "C 1s binding energy from the clean face's vacuum level, in eV", "methods_and_checks": ["Plane-wave PAW DFT in VASP 6.6.1, as the difference of total energies with and without a core hole, corrected on a surface for the hole's periodic images. Each functional takes the same structure, which r²SCAN+rVV10 in our DFT code relaxed, mostly from a learned potential's proposal. Each element's binding energies are tied to one measured line, so the functionals' agreement on their size shows little, and it's their changes between members that test them. The runs have a frozen core, and on our test molecules r²SCAN's 2p shifts of Al, Si, P and S were on average 6 to 7% larger than all-electron PySCF's, by up to 0.6 eV, and some metals' were off by as large a share or more. A small shift whose initial- and final-state parts nearly cancel can be off by a larger one. A member with unlike atoms of an element gives the sort that its note names. Unless the quantity names an element, that atom can be of another element from one member to the next, as the one that binds comes first. Outside metals each face has its own zero, its vacuum level, so a change of binding energy between faces includes that of their potentials, and spectra wouldn't show it as it stands. Members can differ in their site and coverage, and their own records have the known errors."], "members": [{"member": "bare MgO(100)", "note": "1s of C in C4F5, bonded to C and F, and to O of the surface; its sort is unchecked against measurements", "r²SCAN": 293.14, "HSE06": 293.36, "PBEsol": 292.95}, {"member": "bare anatase TiO₂(101)", "note": "1s of C in C4F6, bonded to F and 2 C; its sort is unchecked against measurements", "r²SCAN": 294.16, "HSE06": 294.38, "PBEsol": 294.05}, {"member": "bare β-Ga₂O₃(010)", "note": "1s of C in C4F5, bonded to F and C, and to O of the surface; its own record has a doubt; its sort is unchecked against measurements. Its energy was slow to settle, probably as electrons drifted into a level that the hole pulls down, so every functional's value may include some or all of that transfer.", "HSE06": 295.82, "PBEsol": 295.1}, {"member": "bare monoclinic ZrO₂(-111)", "note": "1s of C in C4F4, bonded to 2 C, and to Zr of the surface; its own record has a doubt; its sort is unchecked against measurements. Its energy was slow to settle, probably as electrons drifted into a level that the hole pulls down, so every functional's value may include some or all of that transfer.", "r²SCAN": 289.19, "HSE06": 289.41, "PBEsol": 289.32}, {"member": "bare hexagonal La₂O₃(0001)", "note": "1s of C in C4F3, bonded to C and F, and to O of the surface; the mean of 1 at 293.82 and 1 at 294.21 in r²SCAN; its own record has a doubt; its sort is unchecked against measurements. At least one line's energy was slow to settle, as La₂O₃'s is without a hole too.", "r²SCAN": 294.02, "HSE06": 294.46, "PBEsol": 293.82}, {"member": "bare monoclinic HfO₂(-111)", "note": "1s of C in C4F5, bonded to 2 F and C, and to O of the surface; its sort is unchecked against measurements", "r²SCAN": 296.57, "HSE06": 296.82, "PBEsol": 296.35}]}, {"quantity": "shift from free C4F6's C bonded to 2 F and C, in eV", "methods_and_checks": ["Plane-wave PAW DFT in VASP 6.6.1, as the difference of total energies with and without a core hole, corrected on a surface for the hole's periodic images. Each functional takes the same structure, which r²SCAN+rVV10 in our DFT code relaxed, mostly from a learned potential's proposal. Each element's binding energies are tied to one measured line, so the functionals' agreement on their size shows little, and it's their changes between members that test them. The runs have a frozen core, and on our test molecules r²SCAN's 2p shifts of Al, Si, P and S were on average 6 to 7% larger than all-electron PySCF's, by up to 0.6 eV, and some metals' were off by as large a share or more. A small shift whose initial- and final-state parts nearly cancel can be off by a larger one. A member with unlike atoms of an element gives the sort that its note names. Unless the quantity names an element, that atom can be of another element from one member to the next, as the one that binds comes first. Outside metals each face has its own zero, its vacuum level, so a change of binding energy between faces includes that of their potentials, and spectra wouldn't show it as it stands. Members can differ in their site and coverage, and their own records have the known errors."], "members": [{"member": "bare MgO(100)", "note": "1s of C in C4F5, bonded to C and F, and to O of the surface; counted from free C4F6's C bonded to 2 F and C; its sort is unchecked against measurements", "r²SCAN": -2.95, "HSE06": -2.91, "PBEsol": -3.01}, {"member": "bare anatase TiO₂(101)", "note": "1s of C in C4F6, bonded to 2 F and 2 C; counted from free C4F6's C bonded to 2 F and C; its sort is unchecked against measurements", "r²SCAN": 0.29, "HSE06": 0.4, "PBEsol": 0.2}, {"member": "bare β-Ga₂O₃(010)", "note": "1s of C in C4F5, bonded to F and C, and to O of the surface; counted from free C4F6's C bonded to 2 F and C; its own record has a doubt; its sort is unchecked against measurements. Its energy was slow to settle, probably as electrons drifted into a level that the hole pulls down, so every functional's value may include some or all of that transfer.", "HSE06": -0.44}, {"member": "bare monoclinic ZrO₂(-111)", "note": "1s of C in C4F4, bonded to 2 F and C, and to O of the surface; counted from free C4F6's C bonded to 2 F and C; its sort is unchecked against measurements", "r²SCAN": -0.02, "HSE06": 0.13, "PBEsol": -0.08}, {"member": "bare hexagonal La₂O₃(0001)", "note": "1s of C in C4F3, bonded to C and F, and to O of the surface; the mean of 1 at -2.27 and 1 at -1.88 in r²SCAN; counted from free C4F6's C bonded to 2 F and C; its own record has a doubt; its sort is unchecked against measurements. At least one line's energy was slow to settle, as La₂O₃'s is without a hole too.", "r²SCAN": -2.08, "HSE06": -1.81, "PBEsol": -2.14}, {"member": "bare monoclinic HfO₂(-111)", "note": "1s of C in C4F5, bonded to 2 F and C, and to O of the surface; counted from free C4F6's C bonded to 2 F and C; its sort is unchecked against measurements", "r²SCAN": 0.48, "HSE06": 0.55, "PBEsol": 0.38}]}, {"quantity": "shift from free C4F6's C bonded to 2 C and F, in eV", "methods_and_checks": ["Plane-wave PAW DFT in VASP 6.6.1, as the difference of total energies with and without a core hole, corrected on a surface for the hole's periodic images. Each functional takes the same structure, which r²SCAN+rVV10 in our DFT code relaxed, mostly from a learned potential's proposal. Each element's binding energies are tied to one measured line, so the functionals' agreement on their size shows little, and it's their changes between members that test them. The runs have a frozen core, and on our test molecules r²SCAN's 2p shifts of Al, Si, P and S were on average 6 to 7% larger than all-electron PySCF's, by up to 0.6 eV, and some metals' were off by as large a share or more. A small shift whose initial- and final-state parts nearly cancel can be off by a larger one. A member with unlike atoms of an element gives the sort that its note names. Unless the quantity names an element, that atom can be of another element from one member to the next, as the one that binds comes first. Outside metals each face has its own zero, its vacuum level, so a change of binding energy between faces includes that of their potentials, and spectra wouldn't show it as it stands. Members can differ in their site and coverage, and their own records have the known errors."], "members": [{"member": "bare MgO(100)", "note": "1s of C in C4F5, bonded to 2 C and F; the mean of 1 at -3.24 and 1 at -2.35 in r²SCAN; counted from free C4F6's C bonded to 2 C and F; its sort is unchecked against measurements", "r²SCAN": -2.79, "HSE06": -2.82, "PBEsol": -2.8}, {"member": "bare anatase TiO₂(101)", "note": "1s of C in C4F6, bonded to F and 2 C; counted from free C4F6's C bonded to 2 C and F; its sort is unchecked against measurements", "r²SCAN": -0.01, "HSE06": 0.05, "PBEsol": -0.05}, {"member": "bare β-Ga₂O₃(010)", "note": "1s of C in C4F5, bonded to F and 2 C, and to O of the surface; counted from free C4F6's C bonded to 2 C and F; its sort is unchecked against measurements", "r²SCAN": 0.1, "HSE06": 0.11, "PBEsol": 0.13}, {"member": "bare monoclinic ZrO₂(-111)", "note": "1s of C in C4F4, bonded to 2 C, and to Zr of the surface; counted from free C4F6's C bonded to 2 C and F; its own record has a doubt; its sort is unchecked against measurements. Its energy was slow to settle, probably as electrons drifted into a level that the hole pulls down, so every functional's value may include some or all of that transfer.", "r²SCAN": -4.98, "HSE06": -4.92, "PBEsol": -4.78}, {"member": "bare hexagonal La₂O₃(0001)", "note": "1s of C in C4F3, bonded to 2 C, and to La of the surface; counted from free C4F6's C bonded to 2 C and F; its own record has a doubt; its sort is unchecked against measurements. Its energy was slow to settle, as La₂O₃'s is without a hole too.", "r²SCAN": -5.0, "HSE06": -5.02, "PBEsol": -4.89}, {"member": "bare monoclinic HfO₂(-111)", "note": "1s of C in C4F5, bonded to 2 C and F; counted from free C4F6's C bonded to 2 C and F; its own record has a doubt; its sort is unchecked against measurements. Its energy was slow to settle, probably as electrons drifted into a level that the hole pulls down, so every functional's value may include some or all of that transfer.", "HSE06": -0.83}]}, {"quantity": "shift from the substrate's own line, of a surface atom that the species has changed, in eV", "methods_and_checks": ["Plane-wave PAW DFT in VASP 6.6.1, as the difference of total energies with and without a core hole, corrected on a surface for the hole's periodic images. Each functional takes the same structure, which r²SCAN+rVV10 in our DFT code relaxed, mostly from a learned potential's proposal. Each element's binding energies are tied to one measured line, so the functionals' agreement on their size shows little, and it's their changes between members that test them. The runs have a frozen core, and on our test molecules r²SCAN's 2p shifts of Al, Si, P and S were on average 6 to 7% larger than all-electron PySCF's, by up to 0.6 eV, and some metals' were off by as large a share or more. A small shift whose initial- and final-state parts nearly cancel can be off by a larger one. A member with unlike atoms of an element gives the sort that its note names. Unless the quantity names an element, that atom can be of another element from one member to the next, as the one that binds comes first. Outside metals each face has its own zero, its vacuum level, so a change of binding energy between faces includes that of their potentials, and spectra wouldn't show it as it stands. Members can differ in their site and coverage, and their own records have the known errors."], "members": [{"member": "bare MgO(100)", "note": "2p3/2 of surface Mg bonded to 4 O, and to 2 F of the species; its sort is unchecked against measurements", "r²SCAN": 1.05, "HSE06": 1.12, "PBEsol": 1.05}, {"member": "bare anatase TiO₂(101)", "note": "2p3/2 of surface Ti bonded to 5 O, and to F of the species; its sort is unchecked against measurements", "r²SCAN": -0.13, "HSE06": -0.18, "PBEsol": -0.11}, {"member": "bare β-Ga₂O₃(010)", "note": "2p3/2 of surface Ga bonded to 3 O, and to F of the species; its sort is unchecked against measurements", "r²SCAN": 0.06, "HSE06": 0.05, "PBEsol": 0.09}, {"member": "bare monoclinic ZrO₂(-111)", "note": "3d5/2 of surface Zr bonded to 6 O, and to F of the species; its sort is unchecked against measurements", "r²SCAN": 0.23, "HSE06": 0.26, "PBEsol": 0.22}, {"member": "bare hexagonal La₂O₃(0001)", "note": "1s of surface O bonded to 2 La, and to C of the species; the mean of 1 at 3.59 and 1 at 4.61 in r²SCAN; its own record has a doubt; its sort is unchecked against measurements. At least one line's energy was slow to settle, as La₂O₃'s is without a hole too.", "r²SCAN": 4.1, "HSE06": 4.2, "PBEsol": 3.8}, {"member": "bare monoclinic HfO₂(-111)", "note": "4f7/2 of surface Hf bonded to 6 O, and to F of the species; its sort is unchecked against measurements", "r²SCAN": 0.16, "HSE06": 0.18, "PBEsol": 0.15}], "agreement": {"margin": 0.1, "all methods": {"on_each_member's_sign": {"agree": 5, "disagree": 0, "too_close_to_tell": 1}, "on_each_pair's_order": {"agree": 13, "disagree": 0, "too_close_to_tell": 2}}, "HSE06 against r²SCAN": {"on_each_member's_sign": {"agree": 5, "disagree": 0, "too_close_to_tell": 1}, "on_each_pair's_order": {"agree": 13, "disagree": 0, "too_close_to_tell": 2}, "mean_difference": 0.0267, "mean_absolute_difference_as_percent_of_the_mean_size": 4.9, "mean_absolute_difference_in_changes_between_members_as_percent_of_their_mean_size": 4.1}, "PBEsol against r²SCAN": {"on_each_member's_sign": {"agree": 5, "disagree": 0, "too_close_to_tell": 1}, "on_each_pair's_order": {"agree": 13, "disagree": 0, "too_close_to_tell": 2}, "mean_difference": -0.045, "mean_absolute_difference_as_percent_of_the_mean_size": 6.5, "mean_absolute_difference_in_changes_between_members_as_percent_of_their_mean_size": 7.2}}}]}